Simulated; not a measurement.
{"formula": "C10H16CuIN4S2", "space_group": "C2/c", "property": "effective masses", "method": {"name": "r²SCAN+rVV10 without spin–orbit coupling or phonons, as the bare bands' conductivity masses, averaged over each edge's carriers at 300 K", "program": "The DFT code and BoltzTraP2 26.3.1", "known_error": "We have no test on crystals of molecules or on bands as narrow as its electrons', whose masses depend strongly on the functional, and whose real carriers often hop as small polarons."}, "notes": ["A carrier's mass is the harmonic mean over directions.", "The distance to the next band is the least at one k-point, among the states within 0.1 eV of the edge.", "Coordinates of k are in the reciprocal axes of the conventional cell.", "The remaining notes are on the crystal's structure and ground state.", "r²SCAN binds monovalent Cu in halides too weakly against divalent Cu and the metal, by 0.3 to 0.5 eV for each Cu atom in our tests against measurement. So it makes the real CuCl, CuBr and CuI unstable, and halides with less Cu too stable.", "r²SCAN+rVV10 puts Cu's and Ag's filled d levels too high, so such a compound's gap is typically 0.6 to 1.1 eV too narrow, and can close."], "values": {"electron_mass_mₑ": 3.2, "electron_masses_by_direction_mₑ": {"along b": 1.2, "at 9° from the normal to the bc plane": 10, "at 9° from c": 43}, "electron_density_of_states_mass_mₑ": 7.4, "effective_density_of_conduction_states_at_300_K_per_cm3": 5.1e+20, "conduction_bottom_at": "zone-boundary point k = (0.5, 0.5, −0.5)", "distance_to_the_next_conduction_band_eV": 0.0, "hole_mass_mₑ": 2.6, "hole_masses_by_direction_mₑ": {"at 3° from the normal to the bc plane": 1.8, "along b": 2.1, "at 3° from c": 8.6}, "hole_density_of_states_mass_mₑ": 2.6, "effective_density_of_valence_states_at_300_K_per_cm3": 1e+20, "valence_top_at": "Γ", "distance_to_the_next_valence_band_eV": 0.0}, "structure": {"cell": {"a": 14.984, "b": 10.61, "c": 10.969, "beta": 120.12}, "sites": [["N", "8f", 0.1164, 0.221, 0.3983], ["N", "8f", 0.1657, 0.2292, 0.2432], ["H", "8f", 0.0231, 0.1043, 0.4409], ["H", "8f", 0.0604, 0.2501, 0.535], ["H", "8f", 0.0995, 0.4205, 0.4166], ["H", "8f", 0.1503, 0.124, 0.5828], ["H", "8f", 0.1637, 0.4306, 0.2206], ["H", "8f", 0.1609, 0.1052, 0.0927], ["H", "8f", 0.1782, 0.2664, 0.0667], ["H", "8f", 0.2172, 0.322, 0.8], ["Cu", "4e", 0, 0.9105, 0.25], ["C", "8f", 0.0858, 0.1721, 0.4952], ["C", "8f", 0.1202, 0.3463, 0.3686], ["C", "8f", 0.1449, 0.1483, 0.3216], ["C", "8f", 0.1507, 0.3516, 0.2715], ["C", "8f", 0.1993, 0.1923, 0.1452], ["S", "8f", 0.1553, 0.0122, 0.8257], ["I", "4e", 0, 0.6697, 0.25]], "relaxed_in": "r²SCAN+rVV10", "starting_structure": "a measured one from the Crystallography Open Database"}, "ground_state": {"method": "r²SCAN+rVV10", "program": "dft", "energy_above_hull_meV_per_atom": 179, "magnetic_order": "none"}, "run_times": {"this_property": ["r²SCAN+rVV10 single point with band energies, 5 runs (68 atoms, 16 k-points): from 23 s (bands at 23 k-points) to 2.9 min (bands at 320 k-points) on 16 vCPUs, summing to 8.5 min.", "BoltzTraP2, band interpolation and Boltzmann transport (68 atoms, 11 bands, 426 irreducible k-points): 3 s on 4 vCPUs (AMD EPYC).", "Together these used 2.3 vCPU-hours."]}}